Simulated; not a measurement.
{"formula": "C13H13N5O6", "space_group": "P-1", "property": "effective masses", "method": {"name": "r²SCAN+rVV10 without spin–orbit coupling or phonons, as the bare bands' conductivity masses, averaged over each edge's carriers at 300 K", "program": "The DFT code and BoltzTraP2 26.3.1"}, "notes": ["A carrier's mass is the harmonic mean over directions.", "The distance to the next band is the least at one k-point, among the states within 0.1 eV of the edge.", "A density-of-states mass gives the effective density of states at 300 K, and can lie under the conductivity mass where a band isn't parabolic.", "Values are capped at 50 mₑ. A heavier mass is only rough, and the interpolation's noise can make it far too light.", "Coordinates of k are in the reciprocal axes of the conventional cell.", "The remaining notes are on the crystal's structure and ground state.", "In a crystal of molecules, the gap in r²SCAN+rVV10 was typically 35 to 45% narrower than by G₀W₀ in our tests."], "structure": {"cell": {"a": 8.046, "b": 8.952, "c": 10.611, "alpha": 103.08, "beta": 103.76, "gamma": 101.44}, "sites": [["C", "2i", 0.0668, 0.313, 0.0098], ["C", "2i", 0.0735, 0.1529, 0.7944], ["C", "2i", 0.0713, 0.9627, 0.206], ["C", "2i", 0.0802, 0.8048, 0.9933], ["C", "2i", 0.0996, 0.5016, 0.2309], ["C", "2i", 0.1411, 0.2895, 0.9014], ["C", "2i", 0.1478, 0.9413, 0.1007], ["C", "2i", 0.1749, 0.7179, 0.4374], ["C", "2i", 0.2694, 0.6724, 0.5578], ["C", "2i", 0.2999, 0.5228, 0.545], ["C", "2i", 0.3244, 0.7792, 0.6856], ["C", "2i", 0.3834, 0.4834, 0.6584], ["C", "2i", 0.4363, 0.5948, 0.7832], ["H", "2i", 0.0321, 0.6824, 0.4235], ["H", "2i", 0.1293, 0.1348, 0.7106], ["H", "2i", 0.1373, 0.7874, 0.9107], ["H", "2i", 0.2139, 0.847, 0.4572], ["H", "2i", 0.2519, 0.3817, 0.9025], ["H", "2i", 0.2468, 0.5296, 0.1002], ["H", "2i", 0.2591, 0.0331, 0.1029], ["H", "2i", 0.2587, 0.4355, 0.4467], ["H", "2i", 0.3102, 0.7042, 0.288], ["H", "2i", 0.3088, 0.8986, 0.7056], ["H", "2i", 0.4064, 0.3668, 0.6504], ["H", "2i", 0.4464, 0.818, 0.8882], ["H", "2i", 0.5002, 0.5751, 0.8772], ["O", "2i", 0.0239, 0.5744, 0.7411], ["O", "2i", 0.0763, 0.1236, 0.4103], ["O", "2i", 0.2707, 0.2072, 0.3134], ["O", "2i", 0.4299, 0.6606, 0.0741], ["O", "2i", 0.4611, 0.0963, 0.9221], ["O", "2i", 0.497, 0.1486, 0.7387], ["N", "2i", 0.1443, 0.4522, 0.1126], ["N", "2i", 0.1434, 0.1065, 0.3165], ["N", "2i", 0.2081, 0.644, 0.3135], ["N", "2i", 0.4055, 0.738, 0.7929], ["N", "2i", 0.4908, 0.8059, 0.1384]], "relaxed_in": "r²SCAN+rVV10", "starting_structure": "a measured one from the Crystallography Open Database"}, "values": {"electron_mass_mₑ": 10, "electron_masses_by_direction_mₑ": {"at 7° from [011]": 4.3, "at 18° from [101]": 28, "at 15° from [110]": 32}, "electron_density_of_states_mass_mₑ": 7.4, "effective_density_of_conduction_states_at_300_K_per_cm3": 5e+20, "conduction_bottom_at": "zone-boundary point k = (0.5, −0.5, 0)", "distance_to_the_next_conduction_band_eV": 0.05, "hole_mass_mₑ": 5.5, "hole_masses_by_direction_mₑ": {"at 2° from b": 1.9, "at 11° from c": 39, "at 3° from the normal to the bc plane": "over 50"}, "hole_density_of_states_mass_mₑ": 7.2, "effective_density_of_valence_states_at_300_K_per_cm3": 4.9e+20, "valence_top_at": "zone-boundary point k = (0, 0, 0.5)", "distance_to_the_next_valence_band_eV": 0.15}, "ground_state": {"method": "r²SCAN+rVV10", "program": "dft", "energy_above_hull_meV_per_atom": 370, "magnetic_order": "none"}, "notes_on_the_results": {"notes": ["Holes, whose edge lies at the zone-boundary point k = (0, 0, 0.5): 1.93 mₑ at 2° from b, 39.4 at 11° from c and 290 at 3° from the normal to the bc plane, with a harmonic mean of 5.49. Their density-of-states mass, with all bands and valleys, is 7.21 mₑ. At the edge's own wavevector, the next band lies 0.28 eV lower. Among the states within 0.1 eV of the edge, that vertical distance falls to about 0.15 eV."], "on_the_method": {"known_error": "We have no test on crystals of molecules or on bands as narrow as its electrons' and holes', whose masses depend strongly on the functional, and whose real carriers often hop as small polarons."}}, "run_times": {"this_property": ["r²SCAN+rVV10 single point with band energies, 4 runs (74 atoms, 18 k-points): from 28 s (bands at 42 k-points) to 2.5 min (bands at 293 k-points) on 16 vCPUs, summing to 5.2 min.", "BoltzTraP2, band interpolation and Boltzmann transport (74 atoms, 4 bands, 295 irreducible k-points): 3 s on 4 vCPUs (AMD EPYC).", "Together these used 83 vCPU-minutes."]}}